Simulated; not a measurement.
{"formula": "Pb2I3Br", "space_group": "P6_3mc", "property": "Bader charges", "method": {"name": "r²SCAN+rVV10, with Bader's analysis of the density", "program": "our DFT code", "known_error": "In our tests on over 100 crystals, our DFT code's and VASP's mean charges of an element differed by 0.01 e in the median, and by about 0.3 e at most, in perchlorates, where our DFT code's match a calculation with all the electrons."}, "notes": ["Sites are numbered by element in the order of the structure's list, and are given only where an element's atoms differ by 0.05 e or more.", "A Bader charge is not an oxidation state: in a salt it's usually smaller, and in an alloy it also counts how the atoms share the space.", "Our own script averages the atoms' charges, and gives any maximum of the density on a bond between two like atoms of a non-metal or metalloid to those atoms.", "The values leave out spin–orbit coupling.", "The remaining notes are on the crystal's structure and ground state.", "Without spin–orbit coupling, the gap in r²SCAN+rVV10 of a halide of Tl or Pb is typically about 10% too narrow.", "With spin–orbit coupling a gap in r²SCAN+rVV10 is usually too narrow, so it needn't be nearer the real one than the gap without."], "values": {"mean_charges_e": {"Pb": 1.05, "I": -0.49, "Br": -0.61}, "charges_of_unlike_sites_e": {"Pb1": 0.99, "Pb2": 1.1}, "mean_basin_volumes_Å3": {"Pb": 26.4, "I": 49.2, "Br": 39.9}}, "structure": {"cell": {"a": 4.531, "c": 27.295}, "sites": [["Pb", "2b", "1/3", "2/3", 0], ["Pb", "2b", "1/3", "2/3", 0.2604], ["I", "2a", 0, 0, 0.0697], ["I", "2b", "1/3", "2/3", 0.4307], ["I", "2b", "1/3", "2/3", 0.6906], ["Br", "2a", 0, 0, 0.3181]], "relaxed_in": "r²SCAN+rVV10", "starting_structure": "a calculated one from the Open Quantum Materials Database"}, "ground_state": {"method": "r²SCAN+rVV10", "program": "our DFT code", "energy_above_hull_meV_per_atom": 12, "magnetic_order": "none"}, "run_times": {"this_property": ["Our DFT code, r²SCAN+rVV10 single point with Bader charges (12 atoms, 128 k-points): 60 s on 4 vCPUs (Intel Xeon)."]}}